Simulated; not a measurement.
{"formula": "Na3Pa2NpN6", "space_group": "C2/m", "property": "orbital make-up of the electronic states", "method": {"name": "r²SCAN, with Löwdin's projections of the states", "program": "our DFT code", "known_error": "In our tests on 61 crystals, our DFT code and VASP agreed within 0.05 eV on a centre and 1 point on a share nine times in ten, but another choice of orbitals often changes a share by 10 to 60% of itself, and typically moves a centre by 0.1 eV, or by 0.3 for an early metal's d and 0.7 for a metal's p."}, "notes": ["Our DFT code projects the states on free atoms' orbitals, made orthogonal by Löwdin's method, and our own script averages over energy, so counts and shares are approximate.", "A shell's centre is the mean energy of the middle 80% of its filled states, over all its element's atoms, and its marks are the means around their 10% and 90% points. Its count includes its share of the bonds, so a formally empty shell has one too.", "What a shell has below the lowest energy that is counted, as in the 2s bands of N, O and F, is left out, so its count can be short.", "Energies are from the valence-band top, and states are counted down to −12 eV. A shell may have gaps between its marks, so its centre is a mean and needn't be a level. Weight in a distant band can pull a mark far out, and the centre too.", "In reality the 5f states of Pa and Np are much changed by spin–orbit coupling and by correlation, which are left out, so their figures are only a rough guide.", "The shares of the highest filled and the lowest empty state are means over any states that are degenerate with them. Those within 0.3 eV can differ, since a flatter band nearby can outweigh that state.", "The rest of the states lies in shells that aren't named, such as most elements' outer s, or in no orbital, as between the atoms. Most metals' empty p shells aren't projected on, so their neighbours' counts and shares take in part of that weight.", "The d shells of Pa and Np are wide enough to take in part of the neighbours' states, so their weight in the filled states can be too high.", "The remaining notes are on the crystal's structure and ground state.", "A partly filled 5f shell has several states in r²SCAN, and a calculation can end in one that is up to 0.1 eV per atom above the lowest, with another gap and another ranking of the magnetic orders.", "The ground state's moments on neptunium are the spins alone, without the orbital moments that spin–orbit coupling brings. The real moments on neptunium, and their order, may be quite different, or they may vanish.", "r²SCAN can choose the wrong magnetic order, or give one to a crystal that really has none."], "caution": "The crystal's structure or ground state is in some doubt; see the notes after the results.", "structure": {"cell": {"a": 6.176, "b": 10.619, "c": 5.988, "beta": 110.38}, "sites": [["Na", "2a", 0, 0, 0], ["Na", "4g", 0, 0.3396, 0], ["Pa", "4h", 0, 0.1655, 0.5], ["Np", "2d", 0, 0.5, 0.5], ["N", "4i", 0.2241, 0, 0.6875], ["N", "8j", 0.223, 0.3374, 0.6808]], "relaxed_in": "r²SCAN", "starting_structure": "a calculated one from the Alexandria database"}, "values": {"filled_shells": {"Pa 6d": {"electrons_per_atom": 1.9, "centre_eV": -3.25, "lower_mark_eV": -4.8, "upper_mark_eV": -1.8}, "Pa 5f": {"electrons_per_atom": 1.6, "centre_eV": -2.01, "lower_mark_eV": -4.0, "upper_mark_eV": -1.1}, "Np 6d": {"electrons_per_atom": 1.8, "centre_eV": -3.22, "lower_mark_eV": -5.1, "upper_mark_eV": -1.8}, "Np 5f": {"electrons_per_atom": 3.7, "centre_eV": -1.29, "lower_mark_eV": -2.9, "upper_mark_eV": 0.0}, "N 2p": {"electrons_per_atom": 3.9, "centre_eV": -2.53, "lower_mark_eV": -4.0, "upper_mark_eV": -1.3}}, "shares_within_0.3_eV_of_the_valence_band_top_percent": {"Np 5f": 70, "N 2p": 15, "Pa 5f": 7, "Pa 6d": 5, "the rest": 2}, "shares_within_0.3_eV_of_the_conduction_band_bottom_percent": {"Np 5f": 66, "Pa 5f": 17, "N 2p": 9, "Pa 6d": 6, "the rest": 3}, "shares_of_the_highest_filled_state_percent": {"Np 5f": 66, "N 2p": 19, "Pa 5f": 11, "Pa 6d": 2, "the rest": 3}, "shares_of_the_lowest_empty_state_percent": {"Np 5f": 63, "Pa 5f": 19, "N 2p": 9, "Pa 6d": 6, "the rest": 3}}, "ground_state": {"method": "r²SCAN", "program": "our DFT code", "energy_above_hull_meV_per_atom": null, "magnetic_order": "antiferromagnetic", "kind_of_order_is_decided_in_this_method": false}, "notes_on_the_results": {"notes": ["The remaining notes are on the crystal's structure and ground state.", "The magnetic order is undecided, since the lowest states are too close to rank with confidence.", "The gap depends on the order: in r²SCAN and on the same k-points, another state, with a net moment of 2.0 μB per formula unit, has a gap that is 0.13 eV narrower.", "r²SCAN puts the filled 5f levels of neptunium too high and the empty ones too low, so the real gap may be much wider than r²SCAN's. Spin–orbit coupling, which is left out, splits the 5f bands of protactinium and neptunium, and may change the band gap markedly.", "The f electrons can settle in several states here, and a plain start needn't reach the lowest. So after a first relaxation and search of the magnetic orders, our DFT code searched for it, on coarse settings and with no symmetry imposed. The r²SCAN structure and order were then found again, starting from that search's orbitals. A lower state may still exist, as in a larger cell. The crystal isn't compared with competing phases, since their orbitals weren't searched in that way. The ground state wasn't run with spin–orbit coupling."]}, "run_times": {"this_property": ["Our DFT code, r²SCAN single point with density of states (24 atoms, 108 k-points, 605-point k-mesh for the density of states, spin-polarised): 19 min on 16 vCPUs (Intel Xeon)."]}}